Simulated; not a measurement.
{"material": "amorphous B₇₆Si₁₉H₅ at 1.987 g/cm³", "family": "covalent amorphous films", "design": {"base": "B", "second": "H", "second_percent": 5, "third": "Si", "third_percent": 19, "fourth": null, "fourth_percent": 0, "packing": 84}, "nominal_atomic_percent": {"B": 76.0, "H": 5.0, "Si": 19.0}, "method": "One cell of this glass, which learned potentials quenched from the melt and DFT then relaxed. One cell's values scatter about the glass's. Springs hindered gas molecules from forming while it was hot, and where there is Si they also hinder any O from bonding to C or H. The density is an input. So fast a quench leaves far more dangling bonds than a real film has, and the composition may really crystallise or unmix. VASP then calculated the cells in r²SCAN+rVV10 at one k-point, without spin. A cell counts as relaxed if no force is over 0.15 eV/Å. A learned potential proposes how the ions follow a strain or a field, and directions in which it slides are pinned. That can leave one cell's modulus a fifth too high. The moduli are Voigt's averages, an upper bound. Neighbours are counted within 0.4 Å of the sum of their covalent radii but not across four-membered rings, and their means are over the atoms other than hydrogen. The mean bond length averages each kind of bond's median, and leaves out bonds to hydrogen. The formation energy is from the elements' crystals and molecules, whose runs had their own cutoff and k-meshes, with no correction. The electrons' responses are plain r²SCAN's. The spectrum is of independent electrons on a finer mesh, with the empty bands raised by HSE06's shift. The index is at 633 nm, from ε∞ in a finite field, with that spectrum's dispersion. A defect's absorption can pull a cell's index below √ε∞.", "check_against_measurements": {"summary": "Against measurements on deposited films, at their measured densities, this method's mean error, and its root-mean-square error in a change, were: Young's modulus 15% high and 31% (9 cases, and 4 with no value); index 31% high and 76% (10 cases, and 7 with no value); dielectric constant κ 4% low and 23% (13 cases, and 1 with no value). Over amorphous materials of all sorts, they were 1% high and 2% for 50 bond lengths, and 1% high and 13% for 53 coordination numbers. The index did no better than predicting no change. No formation energy or thermal conductivity was compared.", "properties": {"Young's modulus": {"bar": "missed, with an error in a change of 31%, against a bar of 22% and 143% for predicting no change", "least_change_taken_as_resolved": "37%"}, "dielectric constant κ": {"bar": "missed, with an error in a change of 23%, against a bar of 15% and 40% for predicting no change", "least_change_taken_as_resolved": "27%"}, "mean bond length": {"bar": "missed, with an error in a change of 2.7% among films, against a bar of 2% and 22% for predicting no change", "least_change_taken_as_resolved": "4%"}, "mean coordination number": {"bar": "missed, with an error in a change of 13% (15% among films), against a bar of 10% and 69% for predicting no change", "least_change_taken_as_resolved": "17%"}}, "failed": {"refractive index": "an error in a change of 76%, against a bar of 3.5% and 18% for predicting no change"}}, "atoms_in_the_cell": {"B": 79, "H": 5, "Si": 20}, "density_g_per_cm3": 1.987, "youngs_modulus_gpa": 143.087, "mean_coordination": 5.515, "mean_bond_length_angstrom": 1.893, "formation_energy_ev_per_atom": 0.294, "pressure_gpa": -5.677, "bulk_modulus_gpa": 65.73, "shear_modulus_gpa": 62.913, "electronic_dielectric_constant": 11.885, "hse06_gap_between_levels_at_gamma_ev": 0.756, "failures": [], "structure_from_the_learned_potential": {"cubic_cell_side_angstrom": 10.589, "positions_angstrom": {"B": [[1.211, 3.649, 6.856], [2.683, 3.877, 2.433], [10.012, 9.276, 2.44], [8.993, 3.603, 7.425], [1.353, 5.086, 2.848], [7.661, 1.578, 0.247], [3.844, 4.742, 1.38], [1.827, 3.079, 8.514], [4.625, 4.508, 10.364], [6.558, 0.698, 8.263], [8.317, 9.575, 6.796], [3.742, 2.872, 6.608], [3.819, 4.23, 8.933], [7.187, 9.427, 5.497], [10.36, 4.581, 6.681], [8.571, 8.125, 2.505], [3.64, 2.573, 8.317], [1.065, 7.146, 4.96], [5.706, 9.71, 7.901], [4.75, 10.548, 4.251], [5.504, 1.333, 3.889], [5.465, 9.583, 6.127], [7.548, 6.788, 6.994], [8.868, 6.409, 8.417], [6.641, 5.135, 6.624], [3.667, 1.327, 4.082], [9.17, 1.724, 2.863], [8.431, 3.083, 0.436], [10.487, 6.211, 7.624], [7.287, 4.317, 5.121], [3.011, 1.876, 5.51], [8.895, 3.613, 5.674], [7.974, 0.502, 5.797], [3.819, 1.286, 7.132], [9.255, 1.781, 10.09], [7.772, 4.787, 8.112], [3.881, 6.015, 3.992], [2.939, 4.036, 7.499], [1.323, 2.243, 5.835], [8.831, 0.279, 0.391], [6.271, 1.537, 9.778], [0.113, 1.869, 2.003], [6.259, 1.733, 2.389], [3.29, 7.213, 2.783], [9.13, 8.574, 5.675], [2.543, 3.646, 5.619], [8.776, 6.831, 5.539], [7.394, 3.428, 6.671], [4.062, 9.339, 5.143], [5.35, 0.577, 6.972], [10.224, 2.786, 0.518], [4.525, 6.028, 2.341], [0.88, 1.938, 7.537], [2.108, 6.379, 3.843], [2.698, 4.627, 4.113], [6.823, 8.555, 7.078], [9.138, 5.214, 4.873], [7.457, 9.731, 8.299], [9.306, 7.325, 7.007], [10.429, 6.317, 5.879], [4.256, 4.469, 3.134], [7.945, 0.714, 1.941], [6.89, 1.634, 6.75], [7.767, 2.421, 1.933], [2.325, 1.33, 8.491], [3.315, 6.47, 1.194], [8.34, 9.698, 1.872], [10.497, 0.996, 0.435], [5.03, 2.915, 9.724], [8.185, 0.568, 7.507], [7.342, 6.055, 5.25], [8.709, 6.533, 1.814], [1.734, 6.643, 2.048], [9.671, 4.859, 8.381], [6.242, 0.497, 5.378], [9.382, 3.237, 2.0], [9.799, 0.304, 1.92], [2.126, 5.129, 1.258], [4.81, 6.082, 0.541]], "H": [[4.487, 6.37, 4.953], [1.511, 4.936, 0.157], [0.932, 6.508, 8.146], [5.476, 5.255, 6.836], [0.461, 2.012, 4.934]], "Si": [[8.798, 7.133, 10.294], [9.816, 4.998, 2.905], [9.16, 1.823, 4.822], [9.545, 1.809, 8.155], [3.204, 0.119, 1.334], [7.553, 7.857, 4.235], [5.754, 10.037, 9.87], [6.892, 6.027, 0.885], [2.195, 1.932, 2.529], [1.994, 0.419, 6.608], [7.969, 9.224, 10.217], [5.905, 3.369, 3.762], [10.536, 7.614, 1.478], [1.713, 0.457, 10.236], [5.03, 1.486, 0.805], [7.049, 4.233, 9.962], [0.445, 3.939, 9.737], [10.536, 8.79, 4.292], [2.133, 8.878, 5.418], [3.538, 9.175, 3.144]]}}, "structure_relaxed_by_dft": {"cubic_cell_side_angstrom": 10.589, "positions_angstrom": {"B": [[1.216, 3.681, 6.842], [2.697, 3.879, 2.43], [9.986, 9.239, 2.437], [9.004, 3.564, 7.444], [1.345, 5.082, 2.841], [7.675, 1.569, 0.225], [3.85, 4.766, 1.348], [1.791, 3.089, 8.496], [4.655, 4.557, 10.369], [6.597, 0.682, 8.271], [8.314, 9.501, 6.805], [3.724, 2.935, 6.663], [3.83, 4.308, 8.971], [7.176, 9.404, 5.491], [10.326, 4.568, 6.7], [8.508, 8.133, 2.46], [3.648, 2.639, 8.344], [1.023, 7.152, 4.968], [5.716, 9.726, 7.912], [4.794, 10.54, 4.217], [5.572, 1.319, 3.877], [5.453, 9.595, 6.128], [7.462, 6.781, 6.961], [8.809, 6.378, 8.424], [6.62, 5.106, 6.608], [3.748, 1.369, 4.097], [9.191, 1.716, 2.875], [8.462, 3.074, 0.414], [10.427, 6.201, 7.602], [7.36, 4.293, 5.113], [3.101, 1.932, 5.511], [8.934, 3.629, 5.719], [8.007, 0.473, 5.807], [3.883, 1.346, 7.164], [9.295, 1.741, 10.087], [7.76, 4.726, 8.138], [3.87, 6.014, 3.987], [2.923, 4.086, 7.539], [1.377, 2.282, 5.803], [8.808, 0.276, 0.396], [6.286, 1.555, 9.754], [0.12, 1.86, 2.014], [6.332, 1.626, 2.371], [3.263, 7.215, 2.786], [9.083, 8.567, 5.545], [2.549, 3.7, 5.621], [8.735, 6.837, 5.501], [7.392, 3.439, 6.701], [4.016, 9.438, 5.132], [5.394, 0.599, 6.983], [10.243, 2.764, 0.531], [4.521, 6.057, 2.341], [0.924, 1.93, 7.506], [2.09, 6.382, 3.85], [2.724, 4.637, 4.103], [6.781, 8.534, 7.062], [9.093, 5.23, 4.836], [7.474, 9.693, 8.299], [9.206, 7.317, 7.009], [10.374, 6.327, 5.876], [4.296, 4.474, 3.101], [7.948, 0.729, 1.955], [6.904, 1.62, 6.768], [7.808, 2.439, 1.935], [2.362, 1.356, 8.513], [3.298, 6.493, 1.18], [8.325, 9.675, 1.881], [10.489, 0.966, 0.475], [5.075, 2.925, 9.767], [8.219, 0.537, 7.514], [7.3, 6.048, 5.243], [8.679, 6.495, 1.866], [1.715, 6.638, 2.031], [9.632, 4.848, 8.412], [6.267, 0.48, 5.385], [9.403, 3.228, 2.008], [9.755, 0.276, 1.956], [2.138, 5.132, 1.259], [4.784, 6.137, 0.503]], "H": [[4.483, 6.403, 4.931], [1.493, 4.947, 0.145], [0.865, 6.523, 8.124], [5.439, 5.156, 6.768], [0.555, 2.051, 4.894]], "Si": [[8.649, 7.102, 10.296], [9.818, 4.98, 2.894], [9.123, 1.837, 4.825], [9.598, 1.784, 8.143], [3.266, 0.112, 1.369], [7.481, 7.851, 4.176], [5.669, 10.067, 9.902], [6.873, 5.954, 0.936], [2.204, 1.921, 2.501], [2.091, 0.447, 6.596], [7.861, 9.221, 10.257], [5.994, 3.339, 3.673], [10.484, 7.574, 1.492], [1.754, 0.505, 10.314], [5.048, 1.52, 0.776], [7.083, 4.222, 10.009], [0.454, 3.939, 9.77], [0.033, 8.82, 4.277], [2.107, 8.866, 5.481], [3.561, 9.13, 3.153]]}}, "run_times": ["melt and quenches on learned NEPs in LAMMPS, and an anneal on PET-MAD-S 1.6, 6 runs (101 to 104 atoms): 5,198 to 5,326 s each on 4 vCPUs (AMD EPYC).", "r²SCAN+rVV10 relaxation in VASP, 6 runs (101 to 104 atoms): 459 to 1,409 s each on 16 vCPUs (AMD EPYC, Intel Xeon).", "r²SCAN response to a field in VASP, 3 runs (104 atoms): 425 to 1,667 s each on 16 vCPUs (AMD EPYC, Intel Xeon).", "a step, with no result, 2 runs: 2,999 to 5,536 s each on 16 vCPUs (AMD EPYC, Intel Xeon).", "r²SCAN+rVV10 force constants in VASP, 3 runs (104 atoms): 327 to 569 s each on 16 vCPUs (Intel Xeon).", "r²SCAN+rVV10 elastic constants in VASP, 6 runs (101 to 104 atoms): 642 to 1,523 s each on 16 vCPUs (AMD EPYC, Intel Xeon).", "HSE06 levels in VASP, 4 runs (101 to 104 atoms): 39 to 74 s each on 16 vCPUs (AMD EPYC, Intel Xeon).", "r²SCAN optical spectrum in VASP, 4 runs (101 to 104 atoms): 217 to 264 s each on 16 vCPUs (AMD EPYC, Intel Xeon).", "r²SCAN response to a field in VASP, with no result: 2,453 s on 16 vCPUs (Intel Xeon)."]}